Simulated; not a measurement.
{"formula": "Ti3AuC2", "space_group": "P6_3/mmc", "property": "relaxed structure and formation energy", "method": {"name": "r²SCAN", "program": "dft", "known_error": "On alloys and other crystals with few anions or none in our tests, it missed measured formation enthalpies by 0.05 eV per atom and volumes by 1.5% on average. Its competing phases and elements may have used any of our builds. Put on one zero, their energies agreed within 0.13 meV per atom in nine of ten, but about one magnetic run in fifty ended in another state."}, "notes": ["A learned potential took the relaxation's first steps, and DFT finished it. No distortion of lower symmetry was looked for, except any that an order of spins or orbitals brings, so the crystal may be unstable against one.", "The values with spin–orbit coupling rest on a further run, with no atom moved. All the others leave it out.", "The hull is built from a list of measured and predicted phases of these elements, in the same method. Most of those were relaxed by a learned potential and then loosely by DFT, which in a few left the potential's cell as it was.", "In our tests the cohesive energies of 22 transition metals missed by 0.4 eV per atom on average, and a compound carries its elements' errors in proportion.", "The states at the Fermi level are averaged over about 0.1 eV.", "A label such as Ti1 counts that element's sites, in the structure's order.", "The formation energy is relative to ω-Ti (lower in r²SCAN than its usual form), fcc Au and graphite.", "Our list of phases has no other structure of this formula, so none was compared."], "values": {"formation_energy_eV_per_atom": -0.851, "energy_above_hull_meV_per_atom": 2, "cohesive_energy_eV_per_atom": 6.3, "band_gap_eV": 0.0, "states_at_fermi_level_per_eV_per_atom": 0.56, "unenhanced_sommerfeld_coefficient_mJ_per_K2_per_mol_of_atoms": 1.33, "density_g_per_cm3": 7.98, "volume_Å3_per_atom": 12.65, "magnetic_order": "none", "formation_energy_with_spin_orbit_eV_per_atom": -0.861, "band_gap_with_spin_orbit_eV": 0.0, "states_at_fermi_level_with_spin_orbit_per_eV_per_atom": 0.5, "dimensions_of_bonding": 3, "is_polar": false, "nearest_neighbours_Å": {"Ti–C": 2.08, "Ti–Au": 2.87}, "neighbours": {"Ti1": "6 C at 2.20 Å and 12 Ti (6 at 2.97 and 6 at 3.07 Å) [TiC₆ octahedron]", "Ti2": "3 C at 2.08 Å, 3 Au at 2.87 Å and 9 Ti (3 at 2.97 and 6 at 3.07 Å)", "Au": "6 Ti at 2.87 Å and 6 Au at 3.07 Å [anticuboctahedron]", "C": "6 Ti (3 at 2.08 and 3 at 2.20 Å) [CTi₆ octahedron, angles 88 to 95°]"}, "lowest_mixture_of_other_formulas": [{"formula": "Ti6C5", "space_group": "C2/m", "share_of_atoms": 0.611, "formation_energy_eV_per_atom": -0.984, "structure_is_from": "Alexandria"}, {"formula": "Ti2AuC", "space_group": "Cmcm", "share_of_atoms": 0.222, "formation_energy_eV_per_atom": -0.765, "structure_is_from": "OQMD"}, {"formula": "TiAu2", "space_group": "Cmcm", "share_of_atoms": 0.167, "formation_energy_eV_per_atom": -0.489, "structure_is_from": "our own calculations"}], "energy_above_that_mixture_meV_per_atom": 2}, "structure": {"cell": {"a": 3.075, "c": 18.541}, "sites": [["Ti", "2a", 0, 0, 0], ["Ti", "4f", "1/3", "2/3", 0.1284], ["Au", "2b", 0, 0, 0.25], ["C", "4f", "1/3", "2/3", 0.5699]], "relaxed_in": "r²SCAN", "before_relaxation": {"source": "a calculated one from the Open Quantum Materials Database", "space_group": "P6_3/mmc", "cell": {"a": 3.084, "c": 18.638}, "sites": [["Ti", "2a", 0, 0, 0], ["Ti", "4f", "1/3", "2/3", 0.1276], ["Au", "2b", 0, 0, 0.25], ["C", "4f", "1/3", "2/3", 0.5693]]}}, "notes_on_the_results": {"notes": ["Through its 6 C, Ti1 shares edges with 12 Ti, and corners with 6 Ti (Ti–C–Ti 175°). Through its 3 C, Ti2 shares edges with 3 Ti, and corners with 9 Ti (Ti–C–Ti 95 to 175°). That count leaves out Au.", "The relaxed crystal is itself among the listed phases, one from OQMD.", "No lower state came from starting with parallel or opposed spins."]}, "run_times": {"relaxation_and_ground_state": ["The learned potential PET-MAD, first guess at the structure, which DFT may not use (12 atoms): 15 s on 4 vCPUs (AMD EPYC).", "r²SCAN single point, 9 runs (12 atoms): from 14 s (288 k-points, light settings) to 40 s (288 k-points, spin-polarised, light settings) on 4 vCPUs (AMD EPYC), summing to 3.4 min.", "r²SCAN single point, 2 runs (24 atoms, 144 k-points, spin-polarised, light settings): 22 to 26 s each on 16 vCPUs (AMD EPYC).", "r²SCAN relaxation (12 atoms, 288 k-points, 6 steps): 10 s on 16 vCPUs (AMD EPYC).", "r²SCAN single point with band energies (12 atoms, 507 k-points, bands at 153 k-points): 13 s on 16 vCPUs (AMD EPYC).", "r²SCAN single point with density of states (12 atoms, 200 k-points, 1,600-point k-mesh for the density of states): 15 s on 4 vCPUs (AMD EPYC).", "r²SCAN+SOC single point with density of states (12 atoms, 200 k-points, 1,600-point k-mesh for the density of states): 24 s on 16 vCPUs (AMD EPYC).", "Together these used 41 vCPU-minutes."]}}